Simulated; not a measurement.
{"formula": "Ge4SeS3", "space_group": "Pm", "property": "surface energy and band edges", "of": {"face": "(1 0 1)", "terminations": ["Ge, with Ge at 0.52 Å and 2 S at 0.94 Å beneath it as cut", "Ge, with Ge at 0.40 Å and S at 0.82 Å beneath it as cut"]}, "method": {"name": "r²SCAN+rVV10 on a slab", "program": "dft"}, "notes": ["The cut breaks no bond between nearest neighbours.", "The slab's two sides differ, so its energy and stress are their means, and any pair of numbers is in the order of the terminations.", "The slab is bare and stoichiometric. A learned potential (PET-OMat) chose its cut."], "caution": "Some of these results are doubtful; see the notes after them.", "values": {"mean_surface_energy_J_per_m2": null, "ionisation_energy_eV": null, "electron_affinity_eV": null}, "structure": {"cell": {"a": 4.626, "b": 3.655, "c": 10.96, "beta": 90.07}, "sites": [["Ge", "1a", 0, 0, 0], ["Ge", "1a", 0.4955, 0, 0.3824], ["Ge", "1b", -0.0785, 0.5, 0.4843], ["Ge", "1b", 0.4126, 0.5, 0.8984], ["Se", "1a", 0.7201, 0, 0.8028], ["S", "1a", 0.2169, 0, 0.5641], ["S", "1b", 0.1998, 0.5, 0.3031], ["S", "1b", 0.6994, 0.5, 0.0768]], "relaxed_in": "r²SCAN+rVV10", "starting_structure": "a calculated one from the Open Quantum Materials Database", "slab": {"atoms": 40, "thickness_A": 21.3, "surface_cell": {"a": 3.65, "b": 11.9, "gamma": 90.0}}}, "ground_state": {"method": "r²SCAN+rVV10", "program": "dft", "energy_above_hull_meV_per_atom": 74, "magnetic_order": "none"}, "notes_on_the_results": {"notes": ["As cut, the slab has an electric field inside, from a polar cut or from charge that passes between its sides, and it wasn't relaxed. Another termination of this face needn't have one. Such a field tilts a slab's levels, and makes its energy depend on its thickness. So its figures are unreliable, and none is given as a value.", "The remaining notes are on the crystal's structure and ground state.", "The crystal's relaxation moved far from the starting structure.", "At its size, the gap in r²SCAN+rVV10 is typically 20 to 40% too narrow, by our tests, and can be under half the real one."], "on_the_method": {"known_error": "None applies, since it gives no value."}}, "run_times": {"this_property": ["The learned potential PET-OMat, first guess at the structure, which DFT may not use (8 atoms): 12 s on 4 vCPUs (AMD EPYC).", "The learned potential PET-OMat, screening and relaxations of candidate slabs, 5 runs (at most 128 atoms): from 57 s (1 face) to 2.9 min (13 faces) on 16 vCPUs, summing to 8.4 min.", "r²SCAN+rVV10 single point, 15 runs (cell with vacuum): from 11 s (16 atoms, 56 k-points) to 57 s (48 atoms, 16 k-points) on 16 vCPUs, summing to 8.6 min.", "r²SCAN+rVV10 single point, 10 runs: from 8 s (8 atoms, 20 k-points, cell with vacuum) to 43 s (32 atoms, 5 k-points, cell with vacuum) on 4 vCPUs (AMD EPYC), summing to 3.6 min.", "r²SCAN+rVV10 relaxation in a fixed cell, 8 runs (cell with vacuum): from 7 s (8 atoms, 35 k-points, 4 steps) to 1.7 min (48 atoms, 14 k-points, 6 steps) on 16 vCPUs (AMD EPYC), summing to 5.8 min.", "r²SCAN+rVV10 single point with band energies, 4 runs (cell with vacuum): from 18 s (16 atoms, 56 k-points, bands at 33 k-points) to 1.7 min (48 atoms, 16 k-points, bands at 21 k-points) on 16 vCPUs (AMD EPYC), summing to 4.0 min.", "r²SCAN+rVV10 single point with band energies, 2 runs (8 atoms, bands at 1 k-point): 15 s (96 k-points) and 16 s (120 k-points) on 4 vCPUs (AMD EPYC).", "HSE06 single point with band energies (8 atoms, 96 k-points, bands at 7 k-points): 34 s on 16 vCPUs (AMD EPYC).", "HSE06 single point, 4 runs (cell with vacuum): from 15 s (8 atoms, 20 k-points) to 75 s (32 atoms, 5 k-points) on 16 vCPUs (AMD EPYC), summing to 3.0 min.", "Together these used 8.4 vCPU-hours.", "These runs were for 8 cuts of its faces together."]}}